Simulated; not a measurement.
{"formula": "La2Au3Ga", "space_group": "Pmm2", "property": "relaxed structure and formation energy", "method": {"name": "r²SCAN", "program": "our DFT code", "known_error": "On alloys and other crystals with few anions or none in our tests, it missed measured formation enthalpies by 0.05 eV per atom and volumes by 1.5% on average. Its competing phases and elements may have used one too. Put on one zero, their energies agreed within 0.13 meV per atom in nine of ten, but about one magnetic run in fifty ended in another state."}, "notes": ["A learned potential took the relaxation's first steps, and DFT finished it. No distortion of lower symmetry was looked for, except any that an order of spins or orbitals brings, so the crystal may be unstable against one.", "The values with spin–orbit coupling rest on a further run, with no atom moved. All the others leave it out. In our tests on six compounds, our DFT code and VASP differed by 0.01 eV per atom on average in the coupling's effect on the formation energy.", "The hull is built from a list of measured and predicted phases of these elements, in the same method. Most of those were relaxed by a learned potential and then loosely by DFT, which in a few left the potential's cell as it was.", "In our tests the cohesive energies of 22 transition metals missed by 0.4 eV per atom on average, and a compound carries its elements' errors in proportion.", "The states at the Fermi level are averaged over about 0.1 eV.", "A label such as La1 counts that element's sites, in the structure's order.", "The formation energy is relative to double hcp La, fcc Au and α-Ga.", "Our list of phases has no other structure of this formula, so none was compared."], "structure": {"cell": {"a": 3.787, "b": 4.626, "c": 8.193}, "sites": [["La", "1a", 0, 0, 0], ["La", "1b", 0, 0.5, 0.4881], ["Au", "1c", 0.5, 0, 0.3349], ["Au", "1c", 0.5, 0, 0.6763], ["Au", "1d", 0.5, 0.5, 0.141], ["Ga", "1d", 0.5, 0.5, 0.8199]], "relaxed_in": "r²SCAN", "before_relaxation": {"source": "a calculated one from the Alexandria database", "space_group": "Pmm2", "cell": {"a": 3.742, "b": 4.686, "c": 8.274}, "sites": [["La", "1a", 0, 0, 0], ["La", "1b", 0, 0.5, 0.4872], ["Au", "1c", 0.5, 0, 0.3339], ["Au", "1c", 0.5, 0, 0.6756], ["Au", "1d", 0.5, 0.5, 0.1412], ["Ga", "1d", 0.5, 0.5, 0.8196]]}}, "values": {"formation_energy_eV_per_atom": -0.896, "energy_above_hull_meV_per_atom": 0, "cohesive_energy_eV_per_atom": 4.39, "band_gap_eV": 0.0, "states_at_fermi_level_per_eV_per_atom": 0.58, "unenhanced_sommerfeld_coefficient_mJ_per_K2_per_mol_of_atoms": 1.37, "density_g_per_cm3": 10.86, "volume_Å3_per_atom": 23.92, "magnetic_order": "none", "formation_energy_with_spin_orbit_eV_per_atom": -0.918, "band_gap_with_spin_orbit_eV": 0.0, "states_at_fermi_level_with_spin_orbit_per_eV_per_atom": 0.58, "dimensions_of_bonding": 3, "is_polar": true, "nearest_neighbours_Å": {"Au–Ga": 2.59, "Au–Au": 2.8, "La–Au": 3.2}, "neighbours": {"La1": "8 Au (4 at 3.20, 2 at 3.26 and 2 at 3.33 Å), 4 Ga at 3.33 Å and 2 La at 3.79 Å", "La2": "10 Au (4 at 3.24, 4 at 3.36 and 2 at 3.42 Å), 2 Ga at 3.31 Å and 2 La at 3.79 Å", "Au1": "3 Au (1 at 2.80 and 2 at 2.81 Å) and 6 La (4 at 3.24 and 2 at 3.33 Å)", "Au2": "2 Ga at 2.59 Å, 1 Au at 2.80 Å and 6 La (2 at 3.26 and 4 at 3.36 Å)", "Au3": "1 Ga at 2.63 Å, 2 Au at 2.81 Å and 6 La (4 at 3.20 and 2 at 3.42 Å)", "Ga": "3 Au (2 at 2.59 and 1 at 2.63 Å) and 6 La (2 at 3.31 and 4 at 3.33 Å)"}, "shortest_distances_of_other_pairs_Å": {"Ga–Ga": 3.79}, "lowest_mixture_of_other_formulas": [{"formula": "LaAuGa", "space_group": "Imm2", "share_of_atoms": 0.5, "formation_energy_eV_per_atom": -0.905, "structure_is_from": "Alexandria"}, {"formula": "LaAu2", "space_group": "P6/mmm", "share_of_atoms": 0.5, "formation_energy_eV_per_atom": -0.885, "structure_is_by_analogy": true}], "energy_above_that_mixture_meV_per_atom": -1}, "notes_on_the_results": {"notes": ["The relaxed crystal is itself among the listed phases, one from Alexandria.", "No lower state came from starting with parallel or opposed spins."]}, "run_times": {"relaxation_and_ground_state": ["The learned potential PET-MAD, first guess at the structure, which DFT may not use (6 atoms): 16 s on 4 vCPUs (AMD EPYC).", "Our DFT code, r²SCAN single point, 10 runs: from 10 s (6 atoms, 252 k-points, light settings) to 57 s (12 atoms, 128 k-points, spin-polarised, light settings) on 4 vCPUs (AMD EPYC), summing to 4.2 min.", "Our DFT code, r²SCAN single point, 2 runs (12 atoms, spin-polarised, light settings): 20 s (128 k-points) and 22 s (126 k-points) on 16 vCPUs (AMD EPYC).", "Our DFT code, r²SCAN relaxation (6 atoms, 252 k-points, 5 steps): 23 s on 4 vCPUs (AMD EPYC).", "Our DFT code, r²SCAN single point with band energies (6 atoms, 320 k-points, bands at 275 k-points): 16 s on 16 vCPUs (AMD EPYC).", "Our DFT code, r²SCAN single point with density of states (6 atoms, 120 k-points, 960-point k-mesh for the density of states): 30 s on 4 vCPUs (AMD EPYC).", "Our DFT code, r²SCAN+SOC single point with density of states (6 atoms, 120 k-points, 960-point k-mesh for the density of states): 37 s on 16 vCPUs (Intel Xeon).", "Together these used 47 vCPU-minutes."]}}